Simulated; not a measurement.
{"formula": "K2Sc2P2O", "space_group": "I4/mmm", "property": "band gap", "method": {"name": "HSE06, without phonons or spin–orbit coupling, but for the values that name the coupling", "program": "dft", "known_error": "In our tests on 27 semiconductors to which it gave under 1 eV, HSE06 missed the measured gap by 0.2 eV on average."}, "notes": ["HSE06's band edges were sought on its k-mesh, at points where the ground state's bands lie at or near their edges, and where its own levels pointed to a narrower gap. So a place that symmetry doesn't fix is usually taken from those bands, and is only rough.", "The change that spin–orbit coupling makes to the gap is from HSE06 made self-consistent with it.", "Coordinates of k are in the reciprocal axes of the conventional cell."], "values": {"band_gap_eV": 0.62, "gap_type": "indirect", "valence_top_at": "near k = (0.14, 0.14, 0)", "conduction_bottom_at": "Γ", "least_direct_gap_eV": 0.74, "least_direct_gap_at": "Γ", "band_gap_with_spin_orbit_eV": 0.62, "least_direct_gap_with_spin_orbit_eV": 0.74}, "structure": {"cell": {"a": 4.309, "c": 16.529}, "sites": [["K", "4e", 0, 0, 0.1803], ["Sc", "4c", 0, 0.5, 0], ["P", "4e", 0, 0, 0.3957], ["O", "2a", 0, 0, 0]], "relaxed_in": "r²SCAN", "starting_structure": "a calculated one from the Alexandria database"}, "ground_state": {"method": "r²SCAN", "program": "dft", "energy_above_hull_meV_per_atom": 6, "band_gap_eV": 0.11, "magnetic_order": "none"}, "notes_on_the_results": {"notes": ["At their nearest, the two edges' k-points lie 0.29 Å⁻¹ apart."]}, "run_times": {"this_property": ["HSE06 single point with band energies, 2 runs (7 atoms, 147 k-points): 8 s (bands at 3 k-points) and 12 s (bands at 2 k-points) on 16 vCPUs (AMD EPYC).", "r²SCAN+SOC single point with band energies (7 atoms, 72 k-points, with a search for the band edges over many further k-points): 5 s on 16 vCPUs (Intel Xeon).", "HSE06+SOC single point (7 atoms, 147 k-points): 38 s on 16 vCPUs (AMD EPYC).", "HSE06+SOC single point with band energies (7 atoms, 147 k-points, bands at 3 k-points): 1.7 min on 16 vCPUs (Intel Xeon).", "Together these used 44 vCPU-minutes."]}}